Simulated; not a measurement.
{"formula": "K3PtIn3O8", "space_group": "R-3m", "property": "band gap", "method": {"name": "HSE06, without phonons or spin–orbit coupling, but for the values that name the coupling", "program": "dft", "known_error": "We have no test on such crystals, and in our tests on nine compounds of Pd, Pt or Ir without moments, none an oxide, fluoride or chloride, HSE06 missed the measured gap by 0.3 eV on average, either way."}, "notes": ["If this gap lies between the filled and the empty d levels of Pt, excitations within that shell can absorb light far below it.", "The change that spin–orbit coupling makes to the gap is from HSE06 made self-consistent with it.", "Coordinates of k are in the reciprocal axes of the conventional cell."], "structure": {"cell": {"a": 6.51, "c": 18.417}, "sites": [["K", "9d", 0.5, 0, 0.5], ["Pt", "3a", 0, 0, 0], ["In", "9e", 0.5, 0, 0], ["O", "6c", 0, 0, 0.2722], ["O", "18h", 0.1561, 0.8439, 0.0575]], "relaxed_in": "r²SCAN", "starting_structure": "a guess, made by putting other elements into another crystal's structure, and relaxing or resizing it with learned potentials"}, "values": {"band_gap_eV": 3.63, "gap_type": "indirect", "valence_top_at": "zone-boundary point k = (0, 0, 1.5)", "conduction_bottom_at": "Γ", "least_direct_gap_eV": 3.72, "least_direct_gap_at": "Γ", "band_gap_with_spin_orbit_eV": 3.47, "least_direct_gap_with_spin_orbit_eV": 3.57}, "ground_state": {"method": "r²SCAN", "program": "dft", "energy_above_hull_meV_per_atom": 0, "band_gap_eV": 2.49, "band_gap_with_spin_orbit_eV": 2.37, "magnetic_order": "none"}, "run_times": {"this_property": ["HSE06 single point with band energies, 2 runs (15 atoms): 8 s (16 k-points, bands at 1 k-point) and 20 s (50 k-points, bands at 3 k-points) on 16 vCPUs (AMD EPYC).", "HSE06+SOC single point with band energies (15 atoms, 16 k-points, bands at 1 k-point): 60 s on 16 vCPUs (AMD EPYC).", "Together these used 23 vCPU-minutes."]}}